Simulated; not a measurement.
{"formula": "DyPSe3S", "space_group": "P-1", "property": "point defect", "of": {"defect": "Br on Se's site", "site": ["Se", "2i", 0.4267, 0.2612, 0.3841]}, "method": {"name": "HSE06 supercell at one k-point, with the atoms held where r²SCAN+rVV10 left them after a search in PBEsol, and corrected for its size", "program": "VASP 6.6.1, with our DFT code for the band gap and the permittivities, and pydefect 0.10.1 for the correction"}, "notes": ["Only the nearest neighbours are listed, so longer bonds may be left out.", "The remaining notes are on the crystal's structure and ground state.", "Dy is calculated as trivalent, with its 4f electrons held in the core, so their moment and levels are left out. Its PAW file is pslibrary's, regenerated with an added f projector that was set by agreement with VASP.", "The gap in r²SCAN+rVV10 is typically 20 to 30% too narrow, by our tests."], "caution": "Some of these results are doubtful; see the notes after them.", "values": {"host_band_gap_eV": 2.12, "stable_charges": [1, 0, -1], "transition_levels": [{"charges": "+1/0", "above_valence_band_eV": 1.3, "below_conduction_band_eV": 0.83}, {"charges": "0/-1", "above_valence_band_eV": 1.35, "below_conduction_band_eV": 0.77}]}, "structure": {"cell": {"a": 6.641, "b": 6.8, "c": 7.163, "alpha": 84.93, "beta": 88.43, "gamma": 80.18}, "sites": [["Dy", "2i", 0.2116, 0.1968, 0.0656], ["P", "2i", 0.3076, 0.7705, 0.7989], ["Se", "2i", 0.0737, 0.0423, 0.7344], ["Se", "2i", 0.1222, 0.5321, 0.7683], ["Se", "2i", 0.4267, 0.2612, 0.3841], ["S", "2i", 0.3951, 0.7777, 0.073]], "relaxed_in": "r²SCAN+rVV10", "starting_structure": "a calculated one from the Open Quantum Materials Database"}, "ground_state": {"method": "r²SCAN+rVV10", "program": "our DFT code", "energy_above_hull_meV_per_atom": 12, "magnetic_order_without_4f_moments": "none"}, "notes_on_the_results": {"notes": ["Charges from +1 to −1 were calculated, in a supercell of 48 atoms whose images lie 11.0 Å apart. There, at one mean-value k-point, away from Γ, VASP relaxed twelve defect structures with PBEsol, and then, with r²SCAN+rVV10, the best at each charge that the defect held. A relaxation stops, often at its first step in the second functional, once it is predicted to gain under 4 meV more in the first or 8 meV in the second, and that gain is counted. One that runs out of steps may have up to 50 meV left. The size correction (after Kumagai and Oba) uses a static permittivity of 5.5 to 10.9 by axis. Of three sites it is on the one that is lowest at a charge of +1, by 0.11 and 0.12 eV in PBEsol. Its other charges were started only there, and on another site its levels may differ.", "VASP then ran HSE06 on three of the defect's structures and on the perfect cell, with the atoms held. Those are the states that were stable in r²SCAN or might become so, and the hybrid hasn't tested any other charge. The valence-band top is the perfect cell's highest level, moved by r²SCAN's step from its k-point to the true top, and the gap of 2.1 eV is HSE06's by our DFT code. The 4f electrons of Dy are held in the core, so any band edge, level or trapping that they would bring is left out.", "As the Fermi level rises through the gap, the defect's charge goes from +1 to 0, then −1. (+1/0) lies 1.30 eV above the valence-band top and 0.83 eV below the conduction-band bottom. (0/−1) lies 1.35 eV above the valence-band top and 0.77 eV below the conduction-band bottom.", "Counting from the valence-band top, the study from r²SCAN+rVV10's energies, in the same gap, has (+1/0) at 1.17 eV; (0/−1) at 1.36 eV.", "At a charge of +1, it has 1 P at 2.32 Å and 1 Dy at 2.97 Å, where Se had 1 P at 2.16 Å and 1 Dy at 2.83 Å. At a charge of 0, with one unpaired electron and 81% of the atoms' spin on one P, one Br and two Se, it has 1 P at 2.70 Å and 1 Dy at 2.76 Å, where Se had 1 P at 2.16 Å and 1 Dy at 2.83 Å, and lies 0.4 Å off the site. At a charge of −1, it has 1 Dy at 2.65 Å and 1 P at 2.95 Å, where Se had 1 P at 2.16 Å and 1 Dy at 2.83 Å, and lies 0.7 Å off the site.", "The charge 0 is stable by only 0.03 eV, which is within this method's error, so it may not be stable at all."], "on_the_method": {"known_error": "Twenty donors' levels were 0.13 eV from measured ones on average, but the eight deeper than 0.1 eV were 0.3 off and the worst 1.2."}}, "run_times": {"this_property": ["Our DFT code, r²SCAN single point (12 atoms, 36 k-points): 14 s on 4 vCPUs (Intel Xeon).", "Our DFT code, r²SCAN single point (12 atoms, 140 k-points): 19 s on 16 vCPUs (Intel Xeon).", "Our DFT code, r²SCAN single point with band energies, 2 runs (12 atoms, 36 k-points): 10 s (bands at 66 k-points) and 12 s (bands at 126 k-points) on 16 vCPUs (AMD EPYC).", "Our DFT code, r²SCAN single point with band energies, 2 runs (12 atoms): 24 s (36 k-points, bands at 15 k-points) and 33 s (60 k-points, bands at 4 k-points) on 4 vCPUs (Intel Xeon).", "Our DFT code, HSE06 single point with band energies (12 atoms, 36 k-points, bands at 5 k-points): 3.9 min on 16 vCPUs (AMD EPYC).", "Our DFT code, r²SCAN DFPT Γ-point phonons, permittivity and Born charges with their ground state (12 atoms, 48 k-points, 576-point k-mesh for the field's response in a reduced basis): 11 min on 16 vCPUs (AMD EPYC).", "pydefect, finite-size charge corrections, 13 runs: 2 to 4 s each on 4 vCPUs, summing to 48 s.", "Its runs, timed or not, include those on the perfect crystal, and the semilocal search for the defect's structures."]}}